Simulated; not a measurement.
{"material": "amorphous Zr₄₈Al₃₂Hf₂₀ oxide", "family": "amorphous high-κ oxides", "design": {"base": "Zr", "second": "Hf", "second_percent": 20, "third": "Al", "third_percent": 32, "fourth": null, "fourth_percent": 0, "nitrogen": 0}, "nominal_atomic_percent": {"Al": 11.27, "Hf": 7.04, "O": 64.79, "Zr": 16.9}, "method": "One cell of this glass, which learned potentials quenched from the melt and DFT then relaxed. One cell's values scatter about the glass's. Springs kept the hot anions from pairing. So fast a quench leaves more disorder than a real glass has, and the composition may really crystallise or unmix. VASP then calculated the cells in r²SCAN+rVV10 at one k-point, without spin. A cell counts as relaxed if no force is over 0.15 eV/Å. A learned potential proposes how the ions follow a strain or a field, and directions in which it slides are pinned. That can leave one cell's modulus a fifth too high. The moduli are Voigt's averages, an upper bound. Neighbours are counted within 1.32 times the cation's usual distance to its three nearest anions, and their means are over the cations. The mean bond length averages each kind of bond's median. The formation energy is from the elements' crystals and molecules, whose runs had their own cutoff and k-meshes, with no correction. The electrons' responses are plain r²SCAN's. The spectrum is of independent electrons on a finer mesh, with the empty bands raised by HSE06's shift. Tauc's line is fitted where α is 30,000 to 200,000 per cm, and no gap is given where it ends well below the cells' lowest transitions. The index is at 633 nm, from ε∞ in a finite field, with that spectrum's dispersion.", "check_against_measurements": {"summary": "Against measurements on dense films and bulk glasses of oxides and oxynitrides, this method's mean error, and its root-mean-square error in a change, were: density 1% low and 5% (45 cases); Young's modulus 18% low and 21% (29 cases); index 1% high and 3% (34 cases); dielectric constant κ 3% low and 37% (76 cases); Tauc gap 13% low and 23% (31 cases, and 1 with no value). Over amorphous materials of all sorts, they were 1% high and 2% for 50 bond lengths, and 1% high and 13% for 53 coordination numbers. No formation energy or thermal conductivity was compared.", "properties": {"density": {"bar": "met", "least_change_taken_as_resolved": "12%"}, "Young's modulus": {"bar": "missed, with an error in a change of 21% (23% among films), against a bar of 11% and 64% for predicting no change", "least_change_taken_as_resolved": "26%"}, "refractive index": {"bar": "missed, with an error in a change of 4.1% among films, against a bar of 3.5% and 19% for predicting no change", "least_change_taken_as_resolved": "7%"}, "dielectric constant κ": {"bar": "missed, with an error in a change of 37% (45% among films), against a bar of 15% and 90% for predicting no change", "least_change_taken_as_resolved": "57%"}, "Tauc gap": {"bar": "missed, with an error in a change of 23%, against a bar of 9% and 39% for predicting no change", "least_change_taken_as_resolved": "26%"}, "mean bond length": {"bar": "missed, with an error in a change of 2.7% among films, against a bar of 2% and 22% for predicting no change", "least_change_taken_as_resolved": "4%"}, "mean coordination number": {"bar": "missed, with an error in a change of 13% (15% among films), against a bar of 10% and 69% for predicting no change", "least_change_taken_as_resolved": "17%"}}}, "known_limit": "In the comparison with measurements, five of nine films with much La or Zr had a calculated κ of 1.6 to 1.8 times the measured one, though two of LaLuO₃ had a third too little. So a rise in κ that comes from adding either may not be real.", "atoms_in_the_cell": {"Al": 12, "Hf": 7, "O": 66, "Zr": 17}, "density_g_per_cm3": 5.82, "youngs_modulus_gpa": 144.108, "mean_coordination": 5.806, "mean_bond_length_angstrom": 2.027, "formation_energy_ev_per_atom": -3.544, "static_dielectric_constant": 19.557, "refractive_index": 2.047, "tauc_gap_ev": 5.393, "bulk_modulus_gpa": 123.803, "shear_modulus_gpa": 55.172, "electronic_dielectric_constant": 4.071, "hse06_gap_between_levels_at_gamma_ev": 5.437, "failures": [], "structure_from_the_learned_potential": {"cubic_cell_side_angstrom": 10.612, "positions_angstrom": {"Al": [[7.051, 4.292, 1.787], [4.291, 8.214, 8.971], [0.996, 0.271, 9.042], [1.935, 7.053, 6.857], [9.525, 9.88, 2.575], [7.625, 10.313, 4.911], [0.009, 4.419, 0.811], [2.127, 6.302, 2.111], [10.076, 7.648, 0.377], [1.667, 7.972, 9.838], [5.521, 2.093, 5.359], [9.55, 6.153, 6.363]], "Hf": [[10.446, 0.985, 5.619], [4.15, 5.005, 5.421], [8.768, 5.719, 9.477], [4.518, 9.246, 5.821], [8.091, 3.64, 4.716], [9.74, 6.39, 3.042], [4.983, 5.883, 0.731]], "O": [[7.22, 1.406, 5.214], [7.971, 5.232, 5.858], [7.153, 5.52, 8.38], [9.347, 3.849, 10.023], [9.25, 2.317, 6.958], [3.877, 9.219, 3.898], [10.266, 5.401, 4.843], [4.684, 0.352, 1.075], [8.267, 7.348, 4.04], [7.477, 2.196, 9.275], [5.992, 9.047, 1.978], [6.043, 3.7, 4.532], [0.74, 5.012, 2.421], [10.501, 10.16, 4.025], [6.165, 2.512, 7.12], [5.212, 4.976, 7.072], [8.358, 7.782, 10.174], [10.044, 0.355, 1.328], [6.395, 9.104, 5.102], [3.191, 8.939, 10.347], [5.346, 6.623, 4.928], [0.23, 7.482, 6.613], [5.1, 1.483, 3.535], [3.862, 7.168, 2.097], [1.077, 4.386, 9.985], [2.681, 8.354, 5.926], [6.973, 4.766, 0.048], [2.691, 0.18, 8.174], [9.6, 8.258, 1.976], [10.463, 2.759, 1.36], [5.258, 9.854, 9.065], [10.473, 7.07, 9.272], [2.067, 10.053, 2.367], [0.428, 9.3, 9.65], [7.462, 2.452, 1.735], [9.566, 5.921, 0.918], [8.389, 4.631, 2.999], [5.446, 7.522, 10.167], [0.215, 10.512, 7.438], [7.944, 10.349, 3.204], [1.185, 7.335, 3.447], [5.101, 7.953, 7.354], [2.961, 2.57, 1.176], [1.263, 7.33, 0.809], [9.868, 5.05, 7.746], [8.015, 9.961, 8.574], [9.882, 2.592, 4.365], [4.562, 2.386, 9.415], [1.884, 2.348, 3.42], [8.817, 10.289, 6.149], [5.242, 3.999, 1.785], [4.612, 0.583, 6.158], [8.403, 7.413, 7.145], [3.017, 5.263, 0.912], [1.823, 0.37, 5.426], [1.034, 2.745, 6.185], [3.831, 2.946, 5.468], [2.178, 2.841, 8.338], [7.545, 0.162, 0.498], [3.009, 4.766, 3.668], [2.657, 7.398, 8.474], [2.352, 5.484, 6.155], [10.343, 1.556, 9.339], [6.505, 6.144, 2.119], [1.946, 0.791, 10.484], [4.525, 4.934, 9.566]], "Zr": [[9.711, 8.828, 7.946], [6.552, 6.543, 6.745], [1.261, 1.308, 1.722], [3.836, 9.15, 1.771], [3.892, 3.035, 2.908], [0.149, 3.324, 8.317], [1.728, 9.138, 4.223], [8.909, 1.845, 0.234], [6.053, 3.789, 8.777], [3.904, 0.574, 9.81], [7.723, 1.218, 7.524], [6.417, 7.598, 3.422], [2.985, 3.747, 10.109], [1.069, 3.949, 4.427], [2.777, 1.618, 6.691], [6.916, 9.148, 10.145], [6.42, 0.706, 2.143]]}}, "structure_relaxed_by_dft": {"cubic_cell_side_angstrom": 10.605, "positions_angstrom": {"Al": [[7.046, 4.29, 1.795], [4.28, 8.206, 8.964], [1.004, 0.291, 9.024], [1.94, 7.025, 6.83], [9.511, 9.868, 2.574], [7.62, 10.308, 4.91], [0.021, 4.414, 0.812], [2.13, 6.301, 2.107], [10.058, 7.627, 0.397], [1.649, 7.956, 9.813], [5.511, 2.09, 5.354], [9.533, 6.15, 6.362]], "Hf": [[10.443, 1.006, 5.588], [4.205, 4.996, 5.391], [8.746, 5.72, 9.493], [4.51, 9.246, 5.817], [8.086, 3.616, 4.726], [9.735, 6.372, 3.047], [4.977, 5.873, 0.732]], "O": [[7.225, 1.419, 5.187], [7.963, 5.22, 5.86], [7.146, 5.521, 8.372], [9.343, 3.841, 10.019], [9.231, 2.339, 6.934], [3.878, 9.212, 3.889], [10.264, 5.405, 4.853], [4.662, 0.36, 1.093], [8.269, 7.335, 4.062], [7.475, 2.195, 9.265], [5.98, 9.036, 1.941], [6.009, 3.723, 4.541], [0.746, 5.004, 2.429], [10.487, 10.154, 4.022], [6.171, 2.518, 7.098], [5.202, 4.982, 7.074], [8.314, 7.74, 10.246], [10.033, 0.353, 1.337], [6.389, 9.103, 5.107], [3.18, 8.928, 10.328], [5.361, 6.632, 4.923], [0.233, 7.479, 6.598], [5.102, 1.483, 3.545], [3.862, 7.157, 2.088], [1.076, 4.4, 9.971], [2.685, 8.337, 5.917], [6.977, 4.772, 0.053], [2.703, 0.159, 8.16], [9.604, 8.243, 1.993], [10.467, 2.756, 1.354], [5.254, 9.847, 9.073], [10.433, 7.084, 9.278], [2.062, 10.051, 2.369], [0.443, 9.304, 9.593], [7.455, 2.453, 1.753], [9.57, 5.902, 0.934], [8.38, 4.623, 3.012], [5.435, 7.501, 10.146], [0.228, 10.562, 7.414], [7.925, 10.307, 3.202], [1.201, 7.323, 3.448], [5.097, 7.965, 7.351], [2.962, 2.552, 1.168], [1.26, 7.323, 0.802], [9.857, 5.062, 7.75], [8.027, 9.938, 8.58], [9.866, 2.594, 4.357], [4.556, 2.381, 9.382], [1.882, 2.368, 3.422], [8.813, 10.295, 6.146], [5.24, 3.99, 1.779], [4.628, 0.59, 6.157], [8.4, 7.417, 7.148], [3.015, 5.245, 0.92], [1.831, 0.372, 5.407], [1.04, 2.749, 6.174], [3.824, 2.937, 5.461], [2.146, 2.8, 8.349], [7.534, 0.172, 0.499], [3.033, 4.768, 3.658], [2.649, 7.374, 8.455], [2.349, 5.457, 6.107], [10.316, 1.545, 9.329], [6.496, 6.137, 2.135], [1.936, 0.786, 10.475], [4.518, 4.923, 9.564]], "Zr": [[9.728, 8.852, 7.904], [6.56, 6.555, 6.75], [1.264, 1.309, 1.731], [3.821, 9.139, 1.765], [3.888, 3.024, 2.905], [0.121, 3.323, 8.316], [1.724, 9.133, 4.225], [8.903, 1.843, 0.24], [6.044, 3.788, 8.761], [3.895, 0.572, 9.809], [7.719, 1.218, 7.522], [6.435, 7.611, 3.412], [2.974, 3.739, 10.1], [1.117, 3.993, 4.46], [2.777, 1.613, 6.689], [6.909, 9.131, 10.15], [6.412, 0.703, 2.139]]}}, "run_times": ["melt and quench on the learned potential PET-MAD-S 1.6 (with VASP's single points, to correct its pressure), 6 runs (97 to 102 atoms): 3,259 to 6,197 s each on 4 vCPUs (AMD EPYC, Intel Xeon).", "r²SCAN+rVV10 relaxation in VASP, 6 runs (97 to 102 atoms): 279 to 455 s each on 16 vCPUs (AMD EPYC).", "r²SCAN response to a field in VASP, 4 runs (97 to 102 atoms): 708 to 1,761 s each on 16 vCPUs (AMD EPYC, Intel Xeon).", "r²SCAN+rVV10 force constants in VASP, 4 runs (97 to 102 atoms): 437 to 647 s each on 16 vCPUs (AMD EPYC, Intel Xeon).", "r²SCAN+rVV10 elastic constants in VASP, 6 runs (97 to 102 atoms): 722 to 1,488 s each on 16 vCPUs (AMD EPYC, Intel Xeon).", "HSE06 levels in VASP, 4 runs (97 to 102 atoms): 167 to 278 s each on 16 vCPUs (AMD EPYC, Intel Xeon).", "r²SCAN optical spectrum in VASP, 4 runs (97 to 102 atoms): 514 to 1,054 s each on 16 vCPUs (AMD EPYC, Intel Xeon)."]}